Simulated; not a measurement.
{"formula": "AgCrSnSe4", "space_group": "Imma", "property": "band gap", "method": {"name": "HSE06, without phonons or spin–orbit coupling, but for the values that name the coupling", "program": "dft", "known_error": "In our tests on 44 magnetic insulators of 3d metals, HSE06 missed the measured gap, mostly an edge of absorption, by 0.7 eV on average, and was usually too wide."}, "notes": ["Whether the gap is direct is judged in the zone of the magnetic cell, which is twice as large as the crystal's primitive cell and folds its bands.", "HSE06 can open a false gap in a magnetic chalcogenide, pnictide or intermetallic compound of V, Cr, Fe, Co or Ni that is really a metal, or make a real gap far too wide: in one of our tests three times the measured one.", "That is with the moments along c, and is only an estimate, since a magnet's band edges may be other states in the two methods.", "The remaining notes are on the crystal's structure and ground state.", "r²SCAN can choose the wrong magnetic order, or give one to a crystal that really has none."], "caution": "The crystal's structure or ground state is in some doubt; see the notes after the results.", "structure": {"cell": {"a": 7.699, "b": 7.929, "c": 10.952}, "sites": [["Ag", "4e", 0, 0.25, 0.641], ["Cr", "4c", 0.25, 0.25, 0.25], ["Sn", "4a", 0, 0, 0], ["Se", "8h", 0, 0.0345, 0.2451], ["Se", "8i", 0.2421, 0.25, 0.0158]], "relaxed_in": "r²SCAN", "starting_structure": "a calculated one from the Materials Project"}, "values": {"band_gap_eV": 0.64, "gap_type": "direct", "least_direct_gap_eV": 0.64, "band_gap_with_spin_orbit_eV": 0.56}, "ground_state": {"method": "r²SCAN", "program": "dft", "energy_above_hull_meV_per_atom": 0, "band_gap_eV": 0.36, "band_gap_with_spin_orbit_eV": 0.28, "magnetic_order": "antiferromagnetic"}, "notes_on_the_results": {"notes": ["The gap with spin–orbit coupling is HSE06's, less the 0.08 eV that the coupling takes from the gap in r²SCAN on this structure.", "The coupling changes the ground state's gap, and its direct gaps on average, by so little that the bands are taken not to be inverted by it.", "The remaining notes are on the crystal's structure and ground state.", "The ground state's band edges weren't searched for again with spin–orbit coupling, so its gap with that may be too wide."]}, "run_times": {"this_property": ["HSE06 single point with band energies (28 atoms, 18 k-points, bands at 6 k-points, spin-polarised): 2.2 min on 32 vCPUs (AMD EPYC).", "PBEsol+U single point, 6 runs (28 atoms, 4 k-points, spin-polarised): 21 to 30 s each on 4 vCPUs (AMD EPYC), summing to 2.7 min.", "PBEsol+U search for the lowest filling of the orbitals (28 atoms, 4 k-points, spin-polarised, light settings): 39 s on 4 vCPUs (AMD EPYC).", "HSE06 single point with band energies (28 atoms, 18 k-points, bands at 6 k-points, spin-polarised): 15 min on 32 vCPUs (AMD EPYC).", "Together these used 9.4 vCPU-hours."]}}